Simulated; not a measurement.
{"formula": "NbS1.5Se1.5", "space_group": "P2_1/m", "property": "random alloy", "of": {"alloy": "Nb(S1-xSex)3", "x": 0.5}, "method": {"name": "r²SCAN+rVV10 on a special quasirandom cell of 48 atoms, at 0 K and without the entropy of mixing", "program": "The DFT code, and icet 4.0 for the arrangement", "known_error": "We have no test on such alloys, and in our tests on eight alloys of two metals, the mixing energy missed the measured or fitted one by 17 meV per atom on average, and by 48 in Cu–Au."}, "notes": ["Neither end member was found to have moments, and the cell was calculated without spin.", "S is spread evenly over 9 kinds of site, though real atoms may prefer one.", "The formation energy is relative to bcc Nb, orthorhombic S₈ and trigonal Se."], "values": {"mixing_energy_meV_per_atom": 10.5, "interaction_parameter_eV_per_shared_site": 0.056, "formation_energy_eV_per_atom": -0.877, "density_g_per_cm3": 5.29, "volume_Å3_per_atom": 20.37, "volume_above_vegards_law_percent": 0.5}, "structure": {"cell": {"a": 9.857, "b": 3.426, "c": 15.211, "beta": 107.92}, "sites": [["Nb", "2e", 0.0295, 0.25, 0.3823], ["Nb", "2e", 0.3369, 0.25, 0.0399], ["Nb", "2e", 0.3914, 0.25, 0.705], [{"S": 0.5, "Se": 0.5}, "2e", 0.125, 0.25, 0.5657], [{"S": 0.5, "Se": 0.5}, "2e", 0.406, 0.25, 0.2236], [{"S": 0.5, "Se": 0.5}, "2e", 0.4613, 0.25, 0.9061], [{"S": 0.5, "Se": 0.5}, "2e", 0.5828, 0.25, 0.413], [{"S": 0.5, "Se": 0.5}, "2e", 0.775, 0.25, 0.2526], [{"S": 0.5, "Se": 0.5}, "2e", 0.7637, 0.25, 0.5938], [{"S": 0.5, "Se": 0.5}, "2e", 0.8265, 0.25, 0.072], [{"S": 0.5, "Se": 0.5}, "2e", 0.8388, 0.25, 0.9285], [{"S": 0.5, "Se": 0.5}, "2e", 0.9326, 0.25, 0.7348]], "relaxed_in": "r²SCAN+rVV10", "starting_structure": "one between the relaxed NbS3 and NbSe3, both begun in the structure of NbS3, which is a calculated one from the Materials Project"}, "ground_state": {"method": "r²SCAN+rVV10", "program": "dft", "energy_above_hull_meV_per_atom": 15}, "notes_on_the_results": {"notes": ["Among measured and predicted phases the hull is of NbS2 (P6_3/mmc), Nb2Se9 (P-1) and Se, and lies 4 meV per atom below the end members in this structure, from which the mixing energy is taken.", "The mixing energy takes the end members on the cell's own k-points, and would be 10.6 meV per atom with them on their usual meshes. In our tests on small cells of metals, the k-points left errors of up to 4 meV per atom in the mixing energy.", "The structure is the supercell's average, in NbS3's symmetry, and the atoms lie up to 0.16 Å from its sites. A learned potential took the relaxation's first steps, and DFT finished it."]}, "run_times": {"this_property": ["r²SCAN+rVV10 single point, 4 runs (24 atoms): from 7 s (72 k-points, light settings) to 13 s (72 k-points, spin-polarised, light settings) on 16 vCPUs (AMD EPYC), summing to 43 s.", "r²SCAN+rVV10 relaxation, 2 runs (24 atoms): 26 s (84 k-points, 9 steps) and 28 s (192 k-points, 6 steps) on 16 vCPUs (AMD EPYC).", "r²SCAN+rVV10 single point with band energies (24 atoms, 96 k-points, bands at 162 k-points): 18 s on 16 vCPUs (AMD EPYC).", "The learned potential PET-MAD, first guess at the structure, which DFT may not use (24 atoms): 15 s on 4 vCPUs (AMD EPYC).", "r²SCAN+rVV10 single point, 8 runs: from 15 s (24 atoms, 60 k-points, light settings) to 98 s (24 atoms, 240 k-points) on 16 vCPUs, summing to 5.3 min.", "r²SCAN+rVV10 relaxation, 6 runs: from 24 s (24 atoms, 30 k-points, 5 steps) to 92 s (24 atoms, 72 k-points, 10 steps) on 16 vCPUs, summing to 5.2 min.", "r²SCAN+rVV10 single point with band energies (24 atoms, 84 k-points, bands at 168 k-points): 92 s on 16 vCPUs (Intel Xeon).", "The learned potential PET-MAD, relaxations of the shaken end members, with the choice of their supercell (48 atoms): 68 s on 4 vCPUs (AMD EPYC).", "icet and the learned potential PET-MAD, search for a special quasirandom structure, and its relaxation to start DFT from (48 atoms): 52 s on 4 vCPUs (AMD EPYC).", "r²SCAN+rVV10 relaxation, unconverged (48 atoms, 48 k-points, 6 steps): 5.8 min on 16 vCPUs (Intel Xeon).", "Together these used 5.4 vCPU-hours.", "Its runs, timed or not, include those on its pure end members."]}}